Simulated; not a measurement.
{"material": "amorphous SiO₂/largely crystalline HfO₂ with an oxide layer of 75% Ta and 25% Sc", "family": "dipole layers between amorphous silica and largely crystalline hafnia", "design": {"dopant": "Sc", "codopant": "Ta", "share": 75}, "added_cations_1e14_per_cm2": {"Sc": 1.81, "Ta": 5.44}, "method": "Learned potentials made this structure. NEP89 quenched the two films, and PET-MAD relaxed them, and then, with every mass set to 25 u, melted the middle of the stack at 5000 K, held it at 3200 K for 4.5 ps, cooled it to 1400 K in 9 ps and then to 100 K, and relaxed it. r²SCAN at 500 eV (PAW, Γ point, dipole correction) then relaxed it for up to 12 steps, towards 0.12 eV/Å. Atoms tagged 0 stayed where the potentials put them, and those tagged 2 moved as one body. The undoped stacks' and crystalline oxides' values were calculated beforehand in the DFT code, with the same PAW files. A threshold shift is the vacuum step of a blank, which is the same stack with a layer of HfO₂, less this stack's.", "check_against_measurements": "This method missed its check: for six elements, differences between mean shifts were 0.32 V off, where 0.25 was allowed and predicting no change gives 0.44. That supports a large change's direction, and not its size. The other quantities are unchecked. Measured with Sc alone, in other stacks: −0.05 V for a whole film of its oxide, with fixed charge taken out (Adachi et al., ECS Transactions 11(4), 157, 2007).", "limits": "There is no silicon channel, gate metal or fixed charge, and the layer was put at the interface by hand. The potentials have no explicit long-range electrostatics. PET-MAD's energies favour large dipoles more than r²SCAN's do, so it probably exaggerates differences between layers. The slab's free faces can set its gap. The melt's height is fixed by an assumed volume for each oxide, which the added thickness mostly repeats.", "note": "This is one small glass. Its step scatters from glass to glass by 0.6 to 1.2 V, depending on the layer, so only the mean of many is a prediction. A state's shares are as the DFT code divides it among the atoms, and another division would give other shares.", "zero_of_the_shifts": "The blank only adds HfO₂ to HfO₂, which should shift nothing, yet its vacuum step lies 0.26 ± 0.05 V from that of the stack with no layer, for an unknown cause. So the zero of these shifts is unsure by about that much, and those from the blank were mostly more negative than the measured ones. This layer's mean shift is negative from the blank and positive from the stack with no layer, so the calculation doesn't show which way it moves a threshold.", "threshold_shift_of_all_cells_V": {"mean": -0.075, "standard_error": 0.071, "cells": 124, "mean_from_the_stack_with_no_layer": 0.193}, "r2SCAN": {"vacuum_step_hafnia_less_silica_eV": -2.115, "slab_gap_eV": 3.837, "highest_filled_state_shares": {"O": 0.95, "Si": 0.02, "Hf": 0.02, "Sc": 0.0, "Ta": 0.0}, "lowest_empty_state_shares": {"O": 0.35, "Si": 0.0, "Hf": 0.13, "Sc": 0.0, "Ta": 0.51}, "threshold_shift_V": 0.59, "largest_force_left_eV_per_angstrom": 0.106, "dopants": {"Sc": {"effective_coordination_number": 4.72, "oxygen_bond_angstrom": 2.077, "share_of_its_oxygens_on_Si": 0.12, "share_of_its_oxygens_on_Hf": 0.75}, "Ta": {"effective_coordination_number": 4.94, "oxygen_bond_angstrom": 1.931, "share_of_its_oxygens_on_Si": 0.34, "share_of_its_oxygens_on_Hf": 0.62}}, "Si_O_Si_bridges": 40, "oxygens_on_one_Si": 16, "O_O_bonds": 0}, "structure_from_the_learned_potentials": {"cell_angstrom": [10.5, 10.5, 29.0], "elements": "O Si Si O O O Si O O O O Si O Si Si O Si Si O O O Si Si O O O O O O O O O Si O O O Si Si O O O Si O O O O Si O Si O Si O O O O Si O O Si Si O O Si Si O O Si O Si O O O Hf O O Hf O O Hf O O O Hf Hf Hf O O Hf O O Hf O O Hf O O O Hf O O O O O O Hf Hf O O O O O O O O O O O Hf Hf O O O O O O Hf Hf O O Hf O O Hf Hf Hf O O O O Hf O Hf Hf Hf O O O O O O Sc Sc Ta O O O Ta Ta Ta Ta O O O O O O O Ta O O", "tags": "11011110011110101111101110110111100101000000001100000110011111001001000012212211222112212211122211111112211121121222122111212212221122222111122111111111111111111111111111", "positions_angstrom": [[1.213, 2.492, 9.593], [1.694, 8.001, 9.114], [0.545, 3.571, 8.602], [10.205, 2.286, 11.902], [0.118, 4.732, 9.724], [7.714, 1.814, 12.653], [2.554, 2.925, 13.718], [4.433, 6.752, 5.015], [5.133, 9.379, 5.511], [7.325, 9.423, 9.219], [4.825, 5.461, 9.219], [10.092, 6.161, 10.283], [0.886, 3.961, 17.33], [8.955, 9.348, 6.651], [5.019, 10.006, 11.864], [5.259, 4.156, 5.071], [8.192, 3.342, 15.539], [6.898, 7.495, 12.174], [1.14, 8.758, 12.21], [5.32, 0.848, 12.657], [6.984, 4.154, 9.771], [8.358, 6.497, 7.905], [2.191, 9.69, 11.433], [2.052, 1.505, 14.317], [2.152, 3.098, 12.135], [4.256, 7.725, 7.452], [8.704, 6.419, 9.48], [3.998, 5.23, 16.136], [6.817, 6.023, 7.828], [4.162, 2.995, 13.866], [8.271, 4.627, 12.036], [3.532, 9.587, 12.275], [6.169, 0.101, 9.092], [9.848, 2.943, 7.627], [9.446, 10.3, 7.865], [8.29, 8.24, 11.685], [4.066, 5.213, 5.449], [1.178, 2.192, 11.216], [5.896, 3.523, 7.481], [5.955, 1.586, 5.556], [10.474, 4.151, 5.338], [6.244, 3.152, 5.935], [1.408, 8.662, 7.688], [2.59, 8.597, 5.448], [10.284, 9.016, 5.726], [8.441, 7.936, 7.225], [6.863, 4.739, 11.277], [9.204, 0.314, 10.646], [6.064, 0.06, 6.169], [7.864, 3.404, 5.748], [1.165, 8.214, 6.155], [2.559, 4.74, 5.001], [1.379, 4.453, 7.504], [7.348, 1.278, 9.085], [1.659, 0.673, 11.308], [1.242, 4.994, 5.953], [0.971, 6.608, 5.984], [2.538, 6.628, 9.053], [9.064, 1.15, 12.109], [8.51, 0.097, 9.2], [5.116, 10.42, 10.286], [6.722, 3.781, 14.827], [9.262, 3.897, 6.413], [3.867, 6.323, 8.242], [2.459, 9.116, 9.957], [5.434, 0.229, 7.669], [4.122, 8.143, 5.854], [0.343, 7.533, 9.812], [6.134, 4.733, 8.542], [9.126, 5.378, 7.055], [7.634, 10.082, 6.012], [3.843, 5.244, 7.048], [3.789, 2.41, 18.732], [5.609, 7.738, 22.182], [5.608, 10.461, 21.989], [2.18, 0.704, 16.11], [9.109, 7.737, 22.181], [7.361, 5.252, 23.944], [8.962, 5.712, 13.522], [7.286, 1.132, 20.304], [9.111, 10.461, 21.989], [0.358, 2.811, 23.994], [9.109, 3.959, 23.57], [8.985, 5.363, 19.8], [7.47, 2.533, 18.725], [3.858, 5.252, 23.944], [9.107, 2.487, 22.181], [3.908, 7.617, 18.665], [3.858, 8.06, 23.996], [7.358, 2.81, 23.999], [9.145, 10.16, 19.777], [0.271, 9.046, 19.981], [7.344, 3.94, 20.088], [9.11, 9.208, 23.572], [0.359, 8.06, 23.995], [0.36, 0.002, 23.946], [1.859, 3.231, 19.428], [5.912, 5.0, 16.564], [7.294, 6.388, 20.404], [5.429, 8.886, 18.055], [7.395, 9.095, 19.67], [5.726, 1.025, 18.161], [3.906, 9.05, 20.113], [0.358, 5.252, 23.944], [2.109, 3.958, 23.57], [7.455, 7.928, 17.736], [3.936, 3.956, 20.179], [5.541, 3.592, 18.291], [7.359, 0.001, 23.946], [4.007, 1.099, 20.276], [7.73, 3.786, 17.063], [9.11, 5.212, 21.986], [5.867, 1.305, 15.201], [2.11, 10.46, 21.989], [5.609, 5.212, 21.988], [5.609, 2.487, 22.183], [9.276, 4.354, 14.916], [5.609, 3.958, 23.571], [7.358, 6.623, 22.47], [2.628, 5.821, 18.275], [2.074, 0.852, 18.392], [8.958, 6.605, 18.283], [2.109, 2.486, 22.181], [2.189, 8.549, 18.276], [3.859, 2.811, 23.996], [3.858, 1.372, 22.472], [5.665, 5.044, 19.924], [7.359, 8.06, 23.998], [2.108, 5.212, 21.987], [2.109, 9.208, 23.571], [0.485, 5.857, 20.251], [3.265, 2.362, 16.83], [0.358, 6.622, 22.469], [5.61, 9.208, 23.572], [0.357, 1.372, 22.471], [2.108, 7.738, 22.179], [3.859, 0.002, 23.947], [0.297, 1.149, 20.214], [3.864, 10.011, 16.065], [2.002, 10.01, 19.88], [7.269, 6.736, 13.552], [7.358, 1.372, 22.472], [3.858, 6.623, 22.47], [5.658, 10.182, 19.858], [1.189, 6.564, 16.131], [9.496, 10.418, 13.154], [0.358, 1.614, 16.67], [5.833, 3.785, 12.08], [6.381, 6.314, 11.201], [10.141, 6.386, 11.91], [0.478, 8.088, 17.28], [9.348, 0.186, 16.309], [0.376, 2.327, 18.408], [5.514, 6.252, 18.325], [5.887, 8.731, 12.297], [7.229, 9.547, 16.28], [2.069, 4.972, 16.273], [9.847, 8.595, 12.69], [2.24, 5.044, 19.939], [5.614, 0.032, 16.446], [9.476, 3.462, 19.082], [6.948, 6.614, 16.309], [0.698, 9.68, 16.087], [9.008, 1.126, 18.268], [8.495, 1.787, 15.508], [3.782, 6.417, 20.373], [9.216, 9.113, 17.762], [5.929, 2.447, 13.428], [1.901, 4.165, 14.565], [9.731, 7.618, 14.2]]}, "structure_after_r2SCAN": {"cell_angstrom": [10.5, 10.5, 29.0], "elements": "O Si Si O O O Si O O O O Si O Si Si O Si Si O O O Si Si O O O O O O O O O Si O O O Si Si O O O Si O O O O Si O Si O Si O O O O Si O O Si Si O O Si Si O O Si O Si O O O Hf O O Hf O O Hf O O O Hf Hf Hf O O Hf O O Hf O O Hf O O O Hf O O O O O O Hf Hf O O O O O O O O O O O Hf Hf O O O O O O Hf Hf O O Hf O O Hf Hf Hf O O O O Hf O Hf Hf Hf O O O O O O Sc Sc Ta O O O Ta Ta Ta Ta O O O O O O O Ta O O", "tags": "11011110011110101111101110110111100101000000001100000110011111001001000012212211222112212211122211111112211121121222122111212212221122222111122111111111111111111111111111", "positions_angstrom": [[1.294, 2.509, 9.55], [1.725, 7.982, 9.098], [0.545, 3.571, 8.602], [10.434, 2.215, 11.894], [0.137, 4.728, 9.731], [7.954, 1.787, 12.594], [2.856, 2.838, 13.601], [4.433, 6.752, 5.015], [5.133, 9.379, 5.511], [7.35, 9.41, 9.224], [4.832, 5.468, 9.226], [10.127, 6.168, 10.263], [1.322, 3.914, 17.255], [8.955, 9.348, 6.651], [5.136, 9.97, 11.852], [5.259, 4.156, 5.071], [8.634, 3.237, 15.392], [7.001, 7.452, 12.145], [1.283, 8.736, 12.194], [5.576, 0.771, 12.646], [7.052, 4.145, 9.717], [8.358, 6.497, 7.905], [2.339, 9.642, 11.398], [2.38, 1.408, 14.193], [2.417, 3.015, 12.033], [4.256, 7.725, 7.452], [8.737, 6.431, 9.474], [4.478, 5.162, 15.967], [6.817, 6.023, 7.828], [4.449, 2.907, 13.827], [8.436, 4.638, 11.959], [3.644, 9.613, 12.304], [6.194, 0.087, 9.08], [9.848, 2.943, 7.627], [9.446, 10.3, 7.865], [8.378, 8.238, 11.694], [4.066, 5.213, 5.449], [1.374, 2.146, 11.146], [5.896, 3.523, 7.481], [5.955, 1.586, 5.556], [10.474, 4.151, 5.338], [6.244, 3.152, 5.935], [1.408, 8.662, 7.688], [2.59, 8.597, 5.448], [10.284, 9.016, 5.726], [8.441, 7.936, 7.225], [7.01, 4.717, 11.227], [9.316, 0.289, 10.599], [6.064, 0.06, 6.169], [7.864, 3.404, 5.748], [1.165, 8.214, 6.155], [2.559, 4.74, 5.001], [1.379, 4.453, 7.504], [7.372, 1.261, 9.108], [1.831, 0.62, 11.158], [1.242, 4.994, 5.953], [0.971, 6.608, 5.984], [2.504, 6.577, 9.008], [9.286, 1.084, 12.068], [8.535, 0.083, 9.201], [5.152, 10.4, 10.28], [7.15, 3.717, 14.705], [9.262, 3.897, 6.413], [3.867, 6.323, 8.242], [2.608, 9.004, 9.95], [5.434, 0.229, 7.669], [4.122, 8.143, 5.854], [0.367, 7.563, 9.826], [6.134, 4.733, 8.542], [9.126, 5.378, 7.055], [7.634, 10.082, 6.012], [3.843, 5.244, 7.048], [4.259, 2.329, 18.592], [6.124, 7.627, 22.032], [6.123, 10.35, 21.838], [2.634, 0.639, 15.978], [9.624, 7.626, 22.03], [7.876, 5.141, 23.793], [9.074, 5.68, 13.507], [7.784, 1.03, 20.162], [9.626, 10.35, 21.839], [0.873, 2.7, 23.843], [9.624, 3.848, 23.42], [9.488, 5.27, 19.65], [7.961, 2.44, 18.591], [4.373, 5.141, 23.793], [9.622, 2.376, 22.03], [4.402, 7.524, 18.512], [4.373, 7.949, 23.845], [7.874, 2.699, 23.848], [9.654, 10.061, 19.618], [0.782, 8.966, 19.865], [7.828, 3.854, 19.945], [9.625, 9.097, 23.422], [0.874, 7.949, 23.844], [0.875, -0.108, 23.795], [2.345, 3.122, 19.328], [6.375, 4.909, 16.43], [7.799, 6.295, 20.247], [5.921, 8.802, 17.894], [7.895, 9.003, 19.514], [6.194, 0.939, 18.028], [4.418, 8.934, 19.97], [0.873, 5.142, 23.793], [2.625, 3.847, 23.42], [7.968, 7.831, 17.585], [4.434, 3.844, 20.044], [6.018, 3.513, 18.145], [7.874, -0.11, 23.795], [4.496, 0.991, 20.134], [8.203, 3.667, 16.926], [9.626, 5.101, 21.836], [6.295, 1.282, 15.15], [2.625, 10.35, 21.838], [6.125, 5.101, 21.837], [6.125, 2.376, 22.032], [9.676, 4.278, 14.757], [6.125, 3.848, 23.42], [7.874, 6.512, 22.319], [3.148, 5.709, 18.138], [2.616, 0.748, 18.235], [9.473, 6.514, 18.141], [2.625, 2.375, 22.03], [2.68, 8.444, 18.134], [4.374, 2.7, 23.846], [4.374, 1.261, 22.321], [6.157, 4.952, 19.772], [7.875, 7.949, 23.847], [2.623, 5.101, 21.837], [2.624, 9.097, 23.421], [0.987, 5.764, 20.112], [3.611, 2.428, 16.719], [0.873, 6.511, 22.319], [6.125, 9.097, 23.422], [0.873, 1.261, 22.32], [2.624, 7.627, 22.028], [4.374, -0.109, 23.796], [0.806, 1.052, 20.054], [4.331, 9.968, 15.957], [2.519, 9.91, 19.726], [7.355, 6.675, 13.516], [7.873, 1.261, 22.321], [4.374, 6.512, 22.319], [6.157, 10.081, 19.713], [1.714, 6.469, 15.993], [9.69, 10.354, 13.107], [0.825, 1.525, 16.558], [6.031, 3.728, 12.045], [6.496, 6.276, 11.164], [10.231, 6.402, 11.899], [0.984, 7.999, 17.096], [9.822, 0.099, 16.161], [0.858, 2.262, 18.278], [6.02, 6.179, 18.177], [5.956, 8.657, 12.256], [7.728, 9.47, 16.15], [2.557, 4.859, 16.155], [9.99, 8.508, 12.649], [2.743, 4.942, 19.798], [6.095, -0.067, 16.331], [9.943, 3.355, 18.973], [7.5, 6.478, 16.182], [1.191, 9.612, 15.936], [9.48, 1.036, 18.124], [8.953, 1.69, 15.354], [4.286, 6.314, 20.224], [9.732, 9.021, 17.619], [6.216, 2.384, 13.367], [2.233, 4.071, 14.473], [9.878, 7.576, 14.195]]}, "run_times": ["melt and quench of 2 cells with the learned potential PET-MAD, 64 runs (170 atoms): 2,195 to 5,505 s each on 4 vCPUs (AMD EPYC, Intel Xeon).", "r²SCAN relaxation, 126 runs (170 atoms): 146 to 971 s each on 16 vCPUs (AMD EPYC, Intel Xeon).", "HSE06 single point, 4 runs (170 atoms): 446 to 531 s each on 16 vCPUs (AMD EPYC)."]}